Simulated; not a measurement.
{"series": "Rh(cyclo[CCH2CH2CHCHCH2CH2CH])(acac)* → Rh(acac)* + cyclo[CCH2CH2CHCHCH2CH2CH]* (acac is acetylacetonate, C5H7O2), on the clean faces of conductors", "what_changes": "the face", "about": "These values are gathered from the members' own records, and the series may have further members that aren't given here. A pair of members is compared in the methods that have both. The methods disagree on it if two put it in opposite orders, each by more than any stated margin, and it's otherwise too close to tell if one is within that margin. Signs are counted likewise. A percentage is null where the mean size is within the margin. Agreement between methods doesn't show that they're right.", "quantities": [{"quantity": "the reaction's energy, in eV", "methods_and_checks": ["Plane-wave PAW DFT. rev-vdW-DF2 made the structures and vibrations, from starts that learned potentials proposed, and r²SCAN+rVV10, optB88-vdW and RPBE are single points on those structures. optB88-vdW is close kin to rev-vdW-DF2, so their agreement shows little, and RPBE has no dispersion, so it binds large fragments too weakly. A star marks what is adsorbed. Each fragment is alone in its cell on a clean face, where a film that grows is crowded and rough. Energies are electronic, with no zero-point energy unless they say so. Against 9 binding energies of H, O and small molecules on Ru, Rh and Ir, derived from measurements, the mean absolute error was 0.33 eV (29% of the mean size) in rev-vdW-DF2, 0.49 (43%) in r²SCAN+rVV10, 0.33 (29%) in optB88-vdW and 0.29 (25%) in RPBE. In rev-vdW-DF2, all of them were too strong. RPBE's error is mostly that of NH₃ and two alkanes, which it binds too weakly or not at all. In rev-vdW-DF2, 7 differences between them of over 0.2 eV (0.61 on average) were 25% off, and 100% had the right sign. So rev-vdW-DF2 missed our pass mark (0.2 eV and 25%, with differences under 50% off and 85% right in sign). Trends between faces are barely tested. No measured case had a halogen, a precursor or a large ligand, or was on Mo or a compound. In all 26 whole reactions that were checked against tabulated enthalpies (of metal halides, carbonyls and RuO₄), all four methods put the way from the gaseous precursor to the film too far uphill, by a mean 1.6 to 1.9 eV a molecule (47% to 57% of the mean size). Their spread doesn't show this error, and how it's shared among the steps is unknown."], "members": [{"member": "Rh(100)", "rev-vdW-DF2": 0.29, "r²SCAN+rVV10": 0.21, "optB88-vdW": 0.37, "RPBE": 0.43}, {"member": "Rh(211)", "note": "Rh(cyclo[CCH2CH2CHCHCH2CH2CH])(acac)* has a ring that lies on the slab, and holds its Rh by only one carbon, so it's well on the way to splitting.", "rev-vdW-DF2": -0.37, "r²SCAN+rVV10": -0.42, "optB88-vdW": -0.36, "RPBE": -0.62}], "agreement": {"margin": 0.05, "all methods but RPBE": {"on_each_member's_sign": {"agree": 2, "disagree": 0}, "on_each_pair's_order": {"agree": 1, "disagree": 0}}, "all methods": {"on_each_member's_sign": {"agree": 2, "disagree": 0}, "on_each_pair's_order": {"agree": 1, "disagree": 0}}, "r²SCAN+rVV10 against rev-vdW-DF2": {"on_each_member's_sign": {"agree": 2, "disagree": 0}, "on_each_pair's_order": {"agree": 1, "disagree": 0}, "mean_difference": -0.065, "mean_absolute_difference_as_percent_of_the_mean_size": 19.7, "mean_absolute_difference_in_changes_between_members_as_percent_of_their_mean_size": 4.5}, "optB88-vdW against rev-vdW-DF2": {"on_each_member's_sign": {"agree": 2, "disagree": 0}, "on_each_pair's_order": {"agree": 1, "disagree": 0}, "mean_difference": 0.045, "mean_absolute_difference_as_percent_of_the_mean_size": 13.6, "mean_absolute_difference_in_changes_between_members_as_percent_of_their_mean_size": 10.6}, "RPBE against rev-vdW-DF2": {"on_each_member's_sign": {"agree": 2, "disagree": 0}, "on_each_pair's_order": {"agree": 1, "disagree": 0}, "mean_difference": -0.055, "mean_absolute_difference_as_percent_of_the_mean_size": 59.1, "mean_absolute_difference_in_changes_between_members_as_percent_of_their_mean_size": 59.1}}}, {"quantity": "the barrier, as the rise from the reactants to the highest of them, the top and the products, in eV", "methods_and_checks": ["Plane-wave PAW DFT. rev-vdW-DF2 made the structures and vibrations, from starts that learned potentials proposed, and r²SCAN+rVV10, optB88-vdW and RPBE are single points on those structures. optB88-vdW is close kin to rev-vdW-DF2, so their agreement shows little, and RPBE has no dispersion, so it binds large fragments too weakly. A star marks what is adsorbed. Each fragment is alone in its cell on a clean face, where a film that grows is crowded and rough. Energies are electronic, with no zero-point energy unless they say so. Against 15 barriers of small molecules on Ru, Rh, Ir and NiAl, derived from measurements (three are those of functionals that match molecular beams, one of them RPBE), the mean absolute error was 0.41 eV (46% of the mean size) in rev-vdW-DF2, 0.50 (55%) in r²SCAN+rVV10, 0.35 (39%) in optB88-vdW and 0.16 (18%) in RPBE. On average rev-vdW-DF2 put the 7 from the gas 0.56 eV (77%) too low, the 5 splittings on the surface 0.29 eV (31%) too low and the 3 recombinations 0.28 eV (22%) too high. In rev-vdW-DF2, 29 differences between them of over 0.2 eV (0.87 on average) were 58% off, and 86% had the right sign. So rev-vdW-DF2 missed our pass mark (0.2 eV and 25%, with differences under 50% off and 85% right in sign). RPBE met it. Trends between faces are barely tested. No measured case had a halogen, a precursor or a large ligand, or was on Mo or a silicide. In all 26 whole reactions that were checked against tabulated enthalpies (of metal halides, carbonyls and RuO₄), all four methods put the way from the gaseous precursor to the film too far uphill, by a mean 1.6 to 1.9 eV a molecule (47% to 57% of the mean size). Their spread doesn't show this error, and how it's shared among the steps is unknown."], "members": [{"member": "Rh(100)", "rev-vdW-DF2": 1.46, "r²SCAN+rVV10": 1.45, "optB88-vdW": 1.45, "RPBE": 1.62}, {"member": "Rh(211)", "note": "Rh(cyclo[CCH2CH2CHCHCH2CH2CH])(acac)* has a ring that lies on the slab, and holds its Rh by only one carbon, so it's well on the way to splitting.", "rev-vdW-DF2": 0.07, "r²SCAN+rVV10": 0.08, "optB88-vdW": 0.06, "RPBE": 0.04}], "agreement": {"margin": 0.05, "all methods but RPBE": {"on_each_member's_sign": {"agree": 2, "disagree": 0}, "on_each_pair's_order": {"agree": 1, "disagree": 0}}, "all methods": {"on_each_member's_sign": {"agree": 1, "disagree": 0, "too_close_to_tell": 1}, "on_each_pair's_order": {"agree": 1, "disagree": 0}}, "r²SCAN+rVV10 against rev-vdW-DF2": {"on_each_member's_sign": {"agree": 2, "disagree": 0}, "on_each_pair's_order": {"agree": 1, "disagree": 0}, "mean_difference": 0.0, "mean_absolute_difference_as_percent_of_the_mean_size": 1.3, "mean_absolute_difference_in_changes_between_members_as_percent_of_their_mean_size": 1.4}, "optB88-vdW against rev-vdW-DF2": {"on_each_member's_sign": {"agree": 2, "disagree": 0}, "on_each_pair's_order": {"agree": 1, "disagree": 0}, "mean_difference": -0.01, "mean_absolute_difference_as_percent_of_the_mean_size": 1.3, "mean_absolute_difference_in_changes_between_members_as_percent_of_their_mean_size": 0.0}, "RPBE against rev-vdW-DF2": {"on_each_member's_sign": {"agree": 1, "disagree": 0, "too_close_to_tell": 1}, "on_each_pair's_order": {"agree": 1, "disagree": 0}, "mean_difference": 0.065, "mean_absolute_difference_as_percent_of_the_mean_size": 12.4, "mean_absolute_difference_in_changes_between_members_as_percent_of_their_mean_size": 13.7}}}]}